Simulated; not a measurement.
{"material": "amorphous SiO₂/largely crystalline HfO₂ with an oxide layer of 50% Be and 50% V", "family": "dipole layers between amorphous silica and largely crystalline hafnia", "design": {"dopant": "V", "codopant": "Be", "share": 50}, "added_cations_1e14_per_cm2": {"Be": 3.63, "V": 3.63}, "method": "Learned potentials made this structure. NEP89 quenched the two films, and PET-MAD relaxed them, and then, with every mass set to 25 u, melted the middle of the stack at 5000 K, held it at 3200 K for 4.5 ps, cooled it to 1400 K in 9 ps and then to 100 K, and relaxed it. r²SCAN at 500 eV (PAW, Γ point, dipole correction) then relaxed it for up to 12 steps, towards 0.12 eV/Å. Atoms tagged 0 stayed where the potentials put them, and those tagged 2 moved as one body. The undoped stacks' and crystalline oxides' values were calculated beforehand in the DFT code, with the same PAW files. A threshold shift is the vacuum step of a blank, which is the same stack with a layer of HfO₂, less this stack's.", "check_against_measurements": "This method missed its check: for six elements, differences between mean shifts were 0.32 V off, where 0.25 was allowed and predicting no change gives 0.44. That supports a large change's direction, and not its size. The other quantities are unchecked. No measured shift was compared for Be. No measured shift was compared for V.", "limits": "There is no silicon channel, gate metal or fixed charge, and the layer was put at the interface by hand. The potentials have no explicit long-range electrostatics. PET-MAD's energies favour large dipoles more than r²SCAN's do, so it probably exaggerates differences between layers. The slab's free faces can set its gap. The melt's height is fixed by an assumed volume for each oxide, which the added thickness mostly repeats.", "note": "This is one small glass. Its step scatters from glass to glass by 0.6 to 1.2 V, depending on the layer, so only the mean of many is a prediction. A state's shares are as the DFT code divides it among the atoms, and another division would give other shares.", "zero_of_the_shifts": "The blank only adds HfO₂ to HfO₂, which should shift nothing, yet its vacuum step lies 0.26 ± 0.05 V from that of the stack with no layer, for an unknown cause. So the zero of these shifts is unsure by about that much, and those from the blank were mostly more negative than the measured ones.", "threshold_shift_of_all_cells_V": {"mean": 0.004, "standard_error": 0.084, "cells": 123, "mean_from_the_stack_with_no_layer": 0.261}, "r2SCAN": {"vacuum_step_hafnia_less_silica_eV": -0.89, "slab_gap_eV": 2.079, "highest_filled_state_shares": {"O": 0.95, "Si": 0.0, "Hf": 0.05, "Be": 0.0, "V": 0.0}, "lowest_empty_state_shares": {"O": 0.28, "Si": 0.01, "Hf": 0.01, "Be": 0.0, "V": 0.7}, "threshold_shift_V": -0.117, "largest_force_left_eV_per_angstrom": 0.735, "dopants": {"Be": {"effective_coordination_number": 3.27, "oxygen_bond_angstrom": 1.579, "share_of_its_oxygens_on_Si": 0.46, "share_of_its_oxygens_on_Hf": 0.54}, "V": {"effective_coordination_number": 3.83, "oxygen_bond_angstrom": 1.702, "share_of_its_oxygens_on_Si": 0.4, "share_of_its_oxygens_on_Hf": 0.47}}, "Si_O_Si_bridges": 40, "oxygens_on_one_Si": 16, "O_O_bonds": 0}, "structure_from_the_learned_potentials": {"cell_angstrom": [10.5, 10.5, 29.0], "elements": "O Si O Si O O O O O O Si O Si O O O O Si O Si O O O Si O O Si O O O O Si Si Si O O Si O Si O O O O O O O Si Si Si O Si O Si Si O Si O O O O Si O Si Si O O O O O O Si O O Hf O O Hf Hf Hf Hf O Hf O O Hf O Hf Hf Hf Hf O Hf O O O Hf O O Hf Hf O O O O O O O O O O O Hf Hf O O O O O Hf O Hf Hf O Hf Hf O O O Hf O O O O O O O Hf O O O O O O O O Be O O O O O O V Be O V O O V O V Be Be O O O", "tags": "0111001110100100101001000110011000001110001100011101000001111011111110112112122221121222211112211221122221221212112122212112111222211211111212111111111111111111111111", "positions_angstrom": [[3.092, 1.121, 7.835], [1.416, 7.517, 11.782], [5.049, 5.957, 10.426], [5.479, 1.185, 11.281], [2.183, 6.984, 6.043], [3.866, 6.94, 8.084], [2.452, 0.335, 12.367], [0.257, 7.104, 10.723], [0.579, 0.33, 14.08], [9.058, 6.115, 8.753], [2.916, 10.014, 11.071], [5.565, 9.463, 7.676], [1.804, 0.98, 8.8], [0.312, 4.599, 9.688], [3.583, 2.873, 6.021], [0.832, 9.074, 6.682], [9.018, 9.762, 12.019], [8.568, 6.41, 7.242], [1.892, 10.273, 9.838], [7.041, 9.083, 8.238], [3.903, 4.361, 8.318], [1.806, 6.193, 12.61], [1.005, 6.893, 8.355], [4.42, 4.039, 6.803], [9.868, 6.897, 6.353], [4.361, 0.14, 10.66], [7.896, 10.223, 10.908], [9.535, 0.22, 5.674], [8.294, 2.97, 8.303], [8.53, 0.954, 10.089], [3.274, 8.931, 17.21], [8.001, 0.454, 6.207], [0.483, 0.132, 6.409], [3.167, 1.306, 6.23], [6.786, 10.088, 5.469], [8.024, 4.979, 6.62], [0.898, 4.845, 12.851], [7.97, 5.129, 17.599], [7.898, 6.017, 16.24], [7.524, 7.674, 7.484], [7.779, 2.079, 6.028], [0.487, 0.898, 7.855], [7.324, 9.082, 9.854], [7.183, 5.39, 11.995], [7.997, 10.326, 7.736], [5.934, 3.531, 7.01], [3.774, 6.914, 6.44], [7.881, 2.446, 9.848], [1.668, 3.916, 10.258], [2.704, 8.389, 11.296], [7.532, 3.424, 6.952], [0.939, 4.635, 14.462], [3.947, 5.738, 9.191], [5.308, 9.598, 6.079], [4.627, 8.132, 5.728], [0.841, 7.464, 6.831], [4.285, 0.281, 5.662], [6.22, 2.151, 10.163], [6.658, 0.209, 11.838], [1.292, 2.112, 16.897], [2.285, 0.295, 13.976], [4.343, 5.45, 5.976], [0.029, 6.162, 9.408], [5.652, 5.707, 11.962], [8.488, 3.417, 10.918], [1.537, 3.71, 11.882], [1.842, 2.441, 9.615], [2.658, 5.24, 10.103], [3.563, 3.905, 15.209], [1.712, 0.873, 5.597], [5.547, 7.055, 14.63], [9.203, 8.884, 14.704], [3.659, 3.068, 21.525], [5.081, 8.023, 17.26], [3.27, 3.402, 17.864], [8.86, 8.314, 23.479], [7.839, 9.399, 16.193], [10.156, 3.063, 23.107], [2.245, 8.316, 22.006], [4.908, 3.064, 23.109], [6.38, 10.064, 21.717], [6.626, 10.034, 19.273], [4.924, 8.74, 19.222], [8.909, 6.563, 21.521], [8.593, 6.508, 19.148], [8.859, 1.316, 23.479], [10.156, 6.563, 23.107], [10.158, 10.063, 23.108], [7.493, 1.314, 22.004], [1.047, 3.644, 18.732], [2.531, 1.469, 19.874], [4.361, 2.787, 19.498], [6.01, 2.862, 14.8], [8.908, 10.062, 21.522], [3.61, 8.317, 23.482], [3.803, 6.294, 19.516], [7.615, 8.29, 19.864], [3.61, 4.82, 23.483], [2.244, 4.817, 22.008], [2.209, 5.54, 15.911], [6.169, 8.435, 15.262], [0.8, 4.814, 23.529], [3.61, 1.317, 23.482], [8.86, 4.815, 23.48], [1.131, 6.566, 21.718], [2.253, 4.824, 19.896], [8.91, 3.064, 21.521], [6.053, 8.313, 23.527], [10.146, 2.025, 19.072], [6.382, 3.063, 21.718], [9.843, 4.57, 19.254], [4.908, 10.063, 23.108], [9.871, 0.136, 19.404], [0.981, 4.759, 17.132], [6.052, 1.313, 23.53], [6.467, 5.919, 15.386], [1.131, 3.064, 21.72], [1.131, 10.066, 21.719], [7.494, 4.814, 22.004], [6.194, 9.783, 17.332], [2.243, 1.315, 22.008], [1.436, 7.945, 17.993], [10.294, 7.356, 18.807], [7.493, 8.314, 22.004], [3.303, 10.172, 19.16], [1.514, 7.468, 15.938], [7.776, 1.199, 19.859], [3.659, 10.065, 21.524], [4.907, 6.563, 23.107], [6.38, 6.563, 21.717], [3.66, 6.567, 21.523], [3.562, 0.906, 17.35], [2.848, 9.455, 14.571], [0.802, 8.314, 23.531], [4.849, 4.703, 20.031], [5.053, 0.834, 19.535], [8.261, 3.203, 19.007], [4.087, 7.071, 15.451], [5.528, 6.336, 18.304], [0.802, 1.313, 23.531], [8.133, 2.501, 17.024], [6.052, 4.813, 23.529], [2.502, 8.174, 19.808], [5.366, 6.95, 13.028], [4.819, 4.499, 12.849], [6.072, 4.851, 19.03], [8.848, 3.227, 14.561], [7.441, 4.931, 19.946], [7.872, 0.669, 15.112], [0.648, 8.434, 12.904], [1.074, 9.925, 18.603], [7.959, 7.488, 17.047], [4.595, 3.156, 13.911], [9.666, 4.684, 14.422], [9.774, 4.941, 12.731], [7.742, 2.344, 15.414], [9.105, 5.799, 15.263], [6.176, 3.253, 18.633], [10.032, 9.583, 13.443], [8.661, 10.054, 17.976], [2.871, 2.178, 16.538], [2.819, 8.388, 15.621], [8.464, 4.578, 11.85], [4.783, 1.954, 12.552], [2.99, 1.619, 14.659], [2.879, 6.417, 17.77]]}, "structure_after_r2SCAN": {"cell_angstrom": [10.5, 10.5, 29.0], "elements": "O Si O Si O O O O O O Si O Si O O O O Si O Si O O O Si O O Si O O O O Si Si Si O O Si O Si O O O O O O O Si Si Si O Si O Si Si O Si O O O O Si O Si Si O O O O O O Si O O Hf O O Hf Hf Hf Hf O Hf O O Hf O Hf Hf Hf Hf O Hf O O O Hf O O Hf Hf O O O O O O O O O O O Hf Hf O O O O O Hf O Hf Hf O Hf Hf O O O Hf O O O O O O O Hf O O O O O O O O Be O O O O O O V Be O V O O V O V Be Be O O O", "tags": "0111001110100100101001000110011000001110001100011101000001111011111110112112122221121222211112211221122221221212112122212112111222211211111212111111111111111111111111", "positions_angstrom": [[3.092, 1.121, 7.835], [1.35, 7.453, 11.813], [5.199, 6.016, 10.169], [5.33, 1.174, 11.149], [2.183, 6.984, 6.043], [3.866, 6.94, 8.084], [2.195, 0.35, 12.207], [0.246, 6.997, 10.728], [0.28, 0.256, 13.97], [9.058, 6.115, 8.753], [2.785, 9.959, 11.015], [5.565, 9.463, 7.676], [1.804, 0.98, 8.8], [0.37, 4.56, 9.606], [3.583, 2.873, 6.021], [0.832, 9.074, 6.682], [8.808, 9.634, 11.971], [8.568, 6.41, 7.242], [1.829, 10.186, 9.731], [7.041, 9.083, 8.238], [3.903, 4.361, 8.318], [1.711, 6.138, 12.69], [1.005, 6.893, 8.355], [4.42, 4.039, 6.803], [9.868, 6.897, 6.353], [4.236, 0.072, 10.625], [7.756, 10.247, 10.897], [9.535, 0.22, 5.674], [8.294, 2.97, 8.303], [8.447, 0.997, 10.151], [2.9, 8.763, 16.96], [8.001, 0.454, 6.207], [0.483, 0.132, 6.409], [3.167, 1.306, 6.23], [6.786, 10.088, 5.469], [8.024, 4.979, 6.62], [0.828, 4.742, 12.794], [7.524, 4.899, 17.195], [7.565, 5.826, 15.874], [7.524, 7.674, 7.484], [7.779, 2.079, 6.028], [0.487, 0.898, 7.855], [7.239, 9.097, 9.844], [7.452, 5.9, 11.647], [7.997, 10.326, 7.736], [5.934, 3.531, 7.01], [3.774, 6.914, 6.44], [7.755, 2.448, 9.809], [1.712, 3.895, 10.234], [2.618, 8.343, 11.314], [7.532, 3.424, 6.952], [0.778, 4.434, 14.382], [3.947, 5.738, 9.191], [5.308, 9.598, 6.079], [4.627, 8.132, 5.728], [0.841, 7.464, 6.831], [4.285, 0.281, 5.662], [6.092, 2.065, 9.984], [6.504, 0.256, 11.794], [0.708, 2.293, 16.624], [1.959, 0.306, 13.798], [4.343, 5.45, 5.976], [0.037, 6.124, 9.38], [5.88, 5.875, 11.649], [8.155, 3.518, 10.884], [1.542, 3.664, 11.835], [1.885, 2.411, 9.623], [2.726, 5.223, 10.168], [3.538, 4.164, 14.396], [1.712, 0.873, 5.597], [5.281, 7.002, 14.273], [9.033, 8.694, 14.636], [3.204, 2.843, 21.165], [4.698, 7.78, 16.928], [3.054, 3.236, 17.291], [8.404, 8.089, 23.12], [7.473, 9.252, 15.926], [9.701, 2.838, 22.748], [1.79, 8.091, 21.647], [4.453, 2.839, 22.749], [5.924, 9.839, 21.357], [6.184, 9.841, 18.958], [4.461, 8.425, 18.936], [8.453, 6.338, 21.162], [8.046, 6.318, 18.757], [8.404, 1.091, 23.119], [9.701, 6.338, 22.747], [9.702, 9.838, 22.748], [7.038, 1.089, 21.644], [0.569, 3.675, 18.329], [2.104, 1.24, 19.537], [3.908, 2.578, 19.119], [5.965, 2.831, 14.597], [8.453, 9.838, 21.162], [3.155, 8.092, 23.123], [3.614, 6.194, 19.221], [7.136, 8.086, 19.523], [3.154, 4.595, 23.124], [1.788, 4.592, 21.648], [2.061, 5.555, 15.584], [5.877, 8.363, 14.907], [0.345, 4.589, 23.17], [3.154, 1.092, 23.122], [8.404, 4.59, 23.12], [0.676, 6.341, 21.359], [1.9, 4.608, 19.513], [8.454, 2.839, 21.161], [5.598, 8.088, 23.168], [9.742, 1.815, 18.798], [5.926, 2.838, 21.359], [9.367, 4.414, 18.856], [4.452, 9.838, 22.749], [9.487, -0.074, 19.095], [0.757, 5.13, 16.992], [5.597, 1.088, 23.17], [6.172, 5.818, 14.967], [0.675, 2.839, 21.36], [0.676, 9.841, 21.36], [7.039, 4.589, 21.644], [5.78, 9.561, 17.039], [1.788, 1.09, 21.648], [0.976, 7.551, 17.738], [9.773, 7.162, 18.527], [7.038, 8.089, 21.644], [2.813, 9.906, 18.837], [1.25, 7.404, 15.625], [7.333, 0.979, 19.525], [3.204, 9.84, 21.164], [4.452, 6.338, 22.748], [5.924, 6.338, 21.357], [3.204, 6.342, 21.164], [2.752, 0.671, 17.072], [2.608, 9.506, 14.4], [0.346, 8.089, 23.172], [4.456, 4.472, 19.618], [4.566, 0.596, 19.092], [7.849, 2.94, 18.704], [3.83, 6.939, 15.067], [5.36, 6.18, 18.027], [0.346, 1.088, 23.172], [7.894, 2.278, 16.719], [5.597, 4.588, 23.17], [2.047, 7.893, 19.474], [5.226, 6.978, 12.673], [5.353, 4.467, 12.384], [5.703, 4.576, 18.644], [8.791, 2.987, 14.274], [7.017, 4.686, 19.584], [7.649, 0.468, 14.776], [0.498, 8.387, 12.842], [0.603, 9.586, 18.255], [7.606, 7.295, 16.675], [4.732, 3.353, 13.516], [9.504, 4.465, 14.219], [9.738, 4.849, 12.562], [7.62, 2.149, 15.09], [8.799, 5.57, 14.942], [5.78, 2.975, 18.283], [9.804, 9.454, 13.383], [8.237, 9.87, 17.691], [2.303, 2.018, 16.28], [2.362, 8.514, 15.481], [8.456, 4.759, 11.649], [4.571, 2.029, 12.321], [2.496, 1.674, 14.5], [2.831, 6.315, 17.411]]}, "run_times": ["melt and quench of 2 cells with the learned potential PET-MAD, 64 runs (166 atoms): 1,975 to 5,824 s each on 4 vCPUs (AMD EPYC, Intel Xeon).", "r²SCAN relaxation, 127 runs (166 atoms): 112 to 1,187 s each on 16 vCPUs (AMD EPYC, Intel Xeon).", "HSE06 single point, 4 runs (166 atoms): 580 to 856 s each on 16 vCPUs (AMD EPYC, Intel Xeon)."]}